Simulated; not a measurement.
{"step": "Mo((CH3)3CN)2(N(CH3)2)* → Mo((CH3)3CN)2* + N(CH3)2*", "face": "hexagonal MoSi₂(10-11)", "about": "Part of a network of reactions for the thermal atomic layer deposition of MoSi2 on itself. The slab was cut from the crystal at rev-vdW-DF2's lattice (a = 4.612, c = 6.600 Å), and is 6.8 Å thick, with its lowest 45% of atoms held and Si outermost. In rev-vdW-DF2 it had the lowest surface energy, by only 0.7%, of 24 endings of 6 low-index faces that aren't polar, each in its smallest cell, at chemical potentials midway between those of the film's equilibria with its two neighbouring solids. In rev-vdW-DF2's tests of this slab with Cl, CO and an adatom, a finer k-mesh than the energies' moved an energy of adsorption by up to 0.02 eV (1.5%), a wider cell (where the site was the same) by 0.02 eV (1.3%), and more held layers by 0.03 eV (2.0%), where the percentages are of those energies' mean size. The solid MoSi2 of a cycle's reactions is the usual form, against which this one's static energy is +0.028 eV an atom in rev-vdW-DF2. The film is taken to be this form of the crystal, though it may grow in another, or be amorphous.", "method": "Plane-wave PAW DFT in our DFT code. rev-vdW-DF2 made the structures and vibrations, from starts that learned potentials proposed, and r²SCAN+rVV10, optB88-vdW and RPBE are single points on those structures. optB88-vdW is close kin to rev-vdW-DF2, so their agreement shows little, and RPBE has no dispersion, so it binds large fragments too weakly. A star marks what is adsorbed. Each fragment is alone in its cell on a clean face, where a film that grows is crowded and rough. Energies are electronic, with no zero-point energy unless they say so. The slab is Mo30Si70, with its lowest 45 atoms held, in a cell of 1.78 nm² by 25 Å, with a dipole correction. Its k-mesh is 2×2 shifted for structures and 2×2 shifted for energies, which are extrapolated from a Gaussian smearing of 0.2 eV. Each energy had a search for lower electronic states. rev-vdW-DF2's also tested for a magnet, and the other methods have spin only where it found one. Wavenumbers are with the slab held still, so by the reduced mass the stretch of a bond to one of its atoms is too low, by up to about half where that atom is much the lighter. Reactants and products are each at their lowest found, and apart, from runs that aren't among those timed here. Atoms count as bonded within 1.22 times the sum of their covalent radii plus 0.1 Å, and hollows of different stacking aren't told apart.", "search": "The learned potential PET-MAD began 18 scans and 40 guesses with the bonds half made, and refined the lowest, which it also tried at 24 other places. Another learned potential climbed from 32 copies of the lowest tops. DFT tried 4 of the lowest paths, and a lower one may exist. Moves between sites and conformers are taken to be faster than the step. One calculator jumped between all these structures, which is the likely cause of any warning on its trajectory's energy.", "known_errors": ["Against 15 barriers of small molecules on Ru, Rh, Ir and NiAl, derived from measurements (three are those of functionals that match molecular beams, one of them RPBE), the mean absolute error was 0.41 eV (46% of the mean size) in rev-vdW-DF2, 0.50 (55%) in r²SCAN+rVV10, 0.35 (39%) in optB88-vdW and 0.16 (18%) in RPBE. On average rev-vdW-DF2 put the 7 from the gas 0.56 eV (77%) too low, the 5 splittings on the surface 0.29 eV (31%) too low and the 3 recombinations 0.28 eV (22%) too high. In rev-vdW-DF2, 29 differences between them of over 0.2 eV (0.87 on average) were 58% off, and 86% had the right sign. So rev-vdW-DF2 missed our pass mark (0.2 eV and 25%, with differences under 50% off and 85% right in sign). RPBE met it. Trends between faces are barely tested. No measured case had a halogen, a precursor or a large ligand, or was on Mo or a silicide.", "In all 26 whole reactions that were checked against tabulated enthalpies (of metal halides, carbonyls and RuO₄), all four methods put the way from the gaseous precursor to the film too far uphill, by a mean 1.6 to 1.9 eV a molecule (47% to 57% of the mean size). Their spread doesn't show this error, and how it's shared among the steps is unknown.", "A random 162 steps were searched again on PET-MAD alone, about three times as hard and from another seed. In rev-vdW-DF2 its top was over 0.1 eV lower (about 14% of a typical barrier) in 24, and that much higher in 11. Only 10 of the lower ones were converged saddles that lead to the products, and those were at most 0.5 eV lower.", "As a test of the program alone, VASP made r²SCAN+rVV10 single points on the same structures for 1099 steps of smaller fragments without spin. Its barriers differed from our DFT code's by a mean 0.004 eV (0.6% of their mean size), and by at most 0.03."], "outcome": "The top is a saddle that was converged on DFT's forces, with a negative curvature along its mode. DFT relaxations from its two sides gave the structures before and after it. Those could stop at 0.05 eV/Å, so either may be a shelf and no true minimum.", "top_above_the_reactants_eV": {"rev-vdW-DF2": 0.32, "r²SCAN+rVV10": 0.49, "optB88-vdW": 0.27, "RPBE": 0.35, "range": "0.22 eV, 62% of their mean size (0.22 eV without RPBE)"}, "reaction_energy_eV": {"rev-vdW-DF2": -0.49, "r²SCAN+rVV10": -0.62, "optB88-vdW": -0.39, "RPBE": -0.16, "range": "0.46 eV, 111% of their mean size (0.23 eV without RPBE)", "signs": "agree"}, "rates": {"about": "By transition-state theory, at kT/h over the highest in free energy of the top and the two sides, with no tunnelling, diffusion or count of equivalent paths. Where two fragments meet, a constant is per site, and is to be multiplied by both coverages. The adsorbate's atoms vibrate harmonically on a rigid slab, with imaginary modes and those under 50 cm⁻¹ raised to that, which understates the entropy of what is loosely bound.", "°C": [200, 300, 400], "forward": {"rev-vdW-DF2_zero_point_change_to_the_top_eV": -0.04, "rev-vdW-DF2_prefactor_over_the_top_at_300_°C_per_s": "9.2e+12", "log10_rate_constant_per_s": {"rev-vdW-DF2": [9.9, 10.5, 10.9], "r²SCAN+rVV10": [8.1, 9.0, 9.6], "optB88-vdW": [10.4, 10.9, 11.2], "RPBE": [9.6, 10.2, 10.6], "range": [2.3, 1.9, 1.6], "range_without_RPBE": [2.3, 1.9, 1.6]}}, "backward": {"rev-vdW-DF2_zero_point_change_to_the_top_eV": 0.0, "rev-vdW-DF2_prefactor_over_the_top_at_300_°C_per_s": "1.6e+13", "log10_rate_constant_per_s": {"rev-vdW-DF2": [4.6, 6.1, 7.2], "r²SCAN+rVV10": [1.3, 3.4, 4.9], "optB88-vdW": [6.1, 7.4, 8.3], "RPBE": [7.6, 8.6, 9.4], "range": [6.3, 5.2, 4.5], "range_without_RPBE": [4.8, 4.0, 3.4]}}}, "in_rev-vdW-DF2": {"apart": {"Mo((CH3)3CN)2(N(CH3)2)*": "Mo to 1 Mo and 4 Si; N to 1 Si (×2)", "Mo((CH3)3CN)2*": "Mo to 1 Mo and 3 Si; N to 1 Mo and 1 Si; N to 1 Si", "N(CH3)2*": "N to 2 Si"}, "along_the_path": {"before": {"eV_against_the_top_on_the_structures_mesh": -0.14, "parting_Mo1–N34_Å": 2.35, "bonded": "Mo to 2 Mo and 4 Si; N to 1 Si (×2)"}, "top": {"eV_against_the_top_on_the_structures_mesh": 0.0, "parting_Mo1–N34_Å": 3.11, "bonded": "Mo to 2 Mo and 4 Si; N to 1 Si (×2)"}, "after": {"eV_against_the_top_on_the_structures_mesh": -0.3, "parting_Mo1–N34_Å": 4.41, "bonded": "Mo to 2 Mo and 3 Si; N to 1 Si; N to 2 Si"}}, "at_the_top": {"bonds_to_the_slab_Å": {"Mo1–Si(s)": [2.67, 2.79, 2.94, 3.11], "Mo1–Mo(s)": [2.8, 3.05], "N29–Si(s)": [1.78], "N34–Si(s)": [1.76]}, "own_bonds_Å": {"C2–C6": 1.54, "C6–C7": 1.54, "C6–C11": 1.54, "Mo1–N15": 1.74, "C6–N15": 1.45, "C16–C20": 1.53, "C20–C21": 1.54, "C20–C25": 1.53, "Mo1–N29": 2.03, "C20–N29": 1.51, "C30–N34": 1.46, "N34–C35": 1.47}, "bader_charge_e": -1.02, "bader_charges_e": {"Mo1": 1.33, "C2": 0.02, "C6": 0.37, "C7": 0.02, "C11": 0.03, "N15": -0.99, "C16": 0.03, "C20": 0.33, "C21": 0.01, "C25": 0.01, "N29": -1.45, "C30": 0.32, "N34": -1.41, "C35": 0.32}, "work_function_eV": {"clean": 5.08, "with_it": 4.14}, "d_band_centre_of_the_bonded_atoms_when_clean_eV": -0.18, "largest_move_of_a_slab_atom_Å": 0.39, "wavenumbers_cm-1": "34i 35 71 72 80 84 95 96 107 124 138 146 178 186 198 204 218 251 253 255 263 275 280 282 286 295 314 315 323 351 360 377 392 458 500 515 528 538 563 620 771 785 877 895 897 901 904 929 931 932 1004 1008 1011 1012 1034 1069 1113 1119 1130 1146 1184 1188 1189 1192 1205 1229 1333 1337 1339 1341 1367 1371 1386 1406 1413 1414 1417 1420 1424 1425 1428 1430 1437 1438 1440 1444 1447 1451 1459 1467 2881 2895 2927 2935 2937 2940 2946 2947 2949 2962 2991 2999 3003 3009 3009 3011 3014 3014 3018 3022 3024 3027 3032 3044", "structure_Å": "Mo1 0.00 0.00 0.95; C2 -2.89 0.90 3.38; H3 -2.37 1.86 3.48; H4 -3.41 0.90 2.41; H5 -3.65 0.83 4.17; C6 -1.91 -0.27 3.48; C7 -2.64 -1.62 3.35; H8 -3.37 -1.72 4.16; H9 -3.17 -1.68 2.39; H10 -1.93 -2.45 3.41; C11 -1.16 -0.20 4.82; H12 -1.88 -0.27 5.65; H13 -0.62 0.75 4.92; H14 -0.44 -1.03 4.92; N15 -0.94 -0.19 2.40; C16 2.40 -0.21 3.67; H17 1.41 0.25 3.74; H18 2.65 -0.69 4.63; H19 3.15 0.57 3.48; C20 2.44 -1.25 2.54; C21 1.60 -2.48 2.94; H22 1.97 -2.87 3.90; H23 0.54 -2.21 3.06; H24 1.69 -3.28 2.19; C25 3.89 -1.72 2.37; H26 4.57 -0.88 2.16; H27 3.99 -2.47 1.57; H28 4.22 -2.18 3.32; N29 1.90 -0.61 1.28; C30 2.26 2.91 2.36; H31 2.98 2.27 1.83; H32 2.16 2.56 3.39; H33 2.66 3.94 2.38; N34 0.95 2.86 1.71; C35 -0.08 3.55 2.51; H36 -0.12 3.09 3.51; H37 0.15 4.62 2.62; H38 -1.06 3.45 2.03; Mo(s) 0.97 1.05 -1.75; Mo(s) -1.64 -0.74 -1.20; Si(s) 2.48 -0.86 -0.38; Si(s) -1.39 1.74 -0.52; Si(s) 0.74 2.86 -0.04; Si(s) 0.05 -2.63 0.01"}}, "notes": ["Whatever has over nine atoms other than H is in a wider cell than the rest. Each energy is taken against its own cell's clean slab."], "run_times": ["a search for a fragment's poses with the learned potential PET-MAD (138 atoms): 1,410 s on 16 vCPUs (AMD EPYC).", "a search for a step's saddles with the learned potential PET-MAD (138 atoms): 2,289 s on 16 vCPUs (Intel Xeon).", "rev-vdW-DF2 search for a saddle and its ends in our DFT code, with the learned potential PET-MAD choosing the steps, 2 runs (138 atoms): 585 to 3,356 s each on 16 vCPUs (AMD EPYC).", "rev-vdW-DF2 relaxation of a slab in our DFT code (100 atoms): 159 s on 16 vCPUs (Intel Xeon).", "rev-vdW-DF2 single point on a slab in our DFT code, with a search for lower electronic states, 3 runs (100 to 138 atoms): 22 to 237 s each on 16 vCPUs (AMD EPYC).", "r²SCAN+rVV10 single point on a slab in our DFT code, with a search for lower electronic states, 2 runs (100 to 138 atoms): 117 to 136 s each on 16 vCPUs (AMD EPYC).", "optB88-vdW single point on a slab in our DFT code, with a search for lower electronic states, 2 runs (100 to 138 atoms): 34 to 52 s each on 16 vCPUs (AMD EPYC).", "RPBE single point on a slab in our DFT code, with a search for lower electronic states, 2 runs (100 to 138 atoms): 27 to 69 s each on 16 vCPUs (AMD EPYC).", "searches for saddles and their ends with a learned potential, and not DFT (138 atoms): 38 s on one shared H100.", "rev-vdW-DF2 force constants of an adsorbate by finite differences in our DFT code, 7 runs (138 atoms): 617 to 4,106 s each on 16 vCPUs (AMD EPYC, Intel Xeon)."]}